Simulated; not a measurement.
{"formula": "CaAu2Al", "space_group": "R-3m", "property": "relaxed structure and formation energy", "method": {"name": "r²SCAN", "program": "our DFT code", "known_error": "On alloys and other crystals with few anions or none in our tests, it missed measured formation enthalpies by 0.05 eV per atom and volumes by 1.5% on average. Its competing phases and elements may have used any of our builds. Put on one zero, their energies agreed within 0.13 meV per atom in nine of ten, but about one magnetic run in fifty ended in another state."}, "notes": ["A learned potential took the relaxation's first steps, and DFT finished it. No distortion of lower symmetry was looked for, except any that an order of spins or orbitals brings, so the crystal may be unstable against one.", "The values with spin–orbit coupling rest on a further run, with no atom moved. All the others leave it out. In our tests on six compounds, our DFT code and VASP differed by 0.01 eV per atom on average in the coupling's effect on the formation energy.", "The hull is built from a list of measured and predicted phases of these elements, in the same method. Most of those were relaxed by a learned potential and then loosely by DFT, which in a few left the potential's cell as it was.", "In our tests the cohesive energies of 22 transition metals missed by 0.4 eV per atom on average, and a compound carries its elements' errors in proportion.", "The states at the Fermi level are averaged over about 0.1 eV.", "The formation energy is relative to fcc Ca, fcc Au and fcc Al."], "values": {"formation_energy_eV_per_atom": -0.676, "energy_above_hull_meV_per_atom": 69, "cohesive_energy_eV_per_atom": 3.81, "band_gap_eV": 0.0, "states_at_fermi_level_per_eV_per_atom": 0.43, "unenhanced_sommerfeld_coefficient_mJ_per_K2_per_mol_of_atoms": 1.01, "density_g_per_cm3": 8.83, "volume_Å3_per_atom": 21.67, "magnetic_order": "none", "formation_energy_with_spin_orbit_eV_per_atom": -0.699, "band_gap_with_spin_orbit_eV": 0.0, "states_at_fermi_level_with_spin_orbit_per_eV_per_atom": 0.43, "dimensions_of_bonding": 3, "is_polar": false, "nearest_neighbours_Å": {"Au–Al": 2.64, "Ca–Au": 3.14}, "neighbours": {"Ca": "8 Au (2 at 3.14 and 6 at 3.20 Å) and 6 Al at 3.60 Å", "Au": "3 Al at 2.64 Å, 3 Au at 2.85 Å and 4 Ca (1 at 3.14 and 3 at 3.20 Å)", "Al": "6 Au at 2.64 Å and 6 Ca at 3.60 Å [distorted icosahedron]"}, "lowest_mixture_of_other_formulas": [{"formula": "Ca2Au3Al2", "space_group": "Cmcm", "share_of_atoms": 0.438, "formation_energy_eV_per_atom": -0.752, "structure_is_by_analogy": true}, {"formula": "Ca2Au6Al3", "space_group": "R-3c", "share_of_atoms": 0.412, "formation_energy_eV_per_atom": -0.683, "structure_is_from": "OQMD"}, {"formula": "Ca4Au7Al", "space_group": "P1", "share_of_atoms": 0.15, "formation_energy_eV_per_atom": -0.778, "structure_is_from": "our own calculations"}], "energy_above_that_mixture_meV_per_atom": 52}, "structure": {"cell": {"a": 4.452, "c": 15.149}, "sites": [["Ca", "3a", 0, 0, 0], ["Au", "6c", 0, 0, 0.2075], ["Al", "3b", 0, 0, 0.5]], "relaxed_in": "r²SCAN", "before_relaxation": {"source": "a calculated one from the Alexandria database", "space_group": "R-3m", "cell": {"a": 4.512, "c": 14.868}, "sites": [["Ca", "3a", 0, 0, 0], ["Au", "6c", 0, 0, 0.2109], ["Al", "3b", 0, 0, 0.5]]}}, "notes_on_the_results": {"notes": ["The crystal lies 69 meV per atom above another structure of this formula, one from our own calculations in space group Pnma. That structure has a formation energy of −0.745 eV per atom and 21.3 Å³ per atom, and is listed with 16 atoms in its primitive cell. On its own mesh of k-points, that structure's gap is zero in r²SCAN.", "No lower state came from starting with parallel spins."]}, "run_times": {"relaxation_and_ground_state": ["The learned potential PET-MAD, first guess at the structure, which DFT may not use (4 atoms): 13 s on 4 vCPUs (AMD EPYC).", "Our DFT code, r²SCAN single point, 4 runs (4 atoms): from 5 s (432 k-points, light settings) to 10 s (100 k-points, spin-polarised) on 4 vCPUs (Intel Xeon), summing to 30 s.", "Our DFT code, r²SCAN relaxation (4 atoms, 675 k-points, 5 steps): 13 s on 4 vCPUs (Intel Xeon).", "Our DFT code, r²SCAN relaxation (4 atoms, 2,560 k-points, 5 steps): 17 s on 16 vCPUs (Intel Xeon).", "Our DFT code, r²SCAN single point with band energies (4 atoms, 675 k-points, bands at 264 k-points): 21 s on 4 vCPUs (Intel Xeon).", "Our DFT code, r²SCAN single point with density of states (4 atoms, 2,000 k-points): 21 s on 4 vCPUs (Intel Xeon).", "Our DFT code, r²SCAN+SOC single point with density of states (4 atoms, 2,000 k-points): 28 s on 16 vCPUs (Intel Xeon).", "Together these used 19 vCPU-minutes."]}}